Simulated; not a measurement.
{"pair": "Co–Pt", "atomic_numbers": [27, 78], "series": ["Short-range repulsion between Co and another atom", "Short-range repulsion between Pt and another atom"], "about": "The energy of two neutral atoms as they're pushed together, over that of the separate atoms in the same method. It sets how an ion scatters and slows in plasma etching, sputtering and implantation. Each value is that of the lowest electronic state found with the nuclei at rest. A real collision can be too fast to stay in that state, and can eject electrons, and in a solid the neighbours change the last few eV.", "method": "All-electron calculations in PySCF, spin-unrestricted, with scalar relativity (spin-free X2C), Gaussian nuclei, density fitting and no spin–orbit coupling. The basis is Dyall's uncontracted all-electron triple-zeta one, to which we added even-tempered diffuse functions, and d and f functions in its gaps. It has no counterpoise correction. Of the functionals, r²SCAN is the main one, and only ωB97M-V has a term for dispersion.", "search": "At each distance r²SCAN searched the spins and the numbers of filled σ, π, δ and φ orbitals, in the like double-zeta basis, with real orbitals and the symmetry C2v. It moved one electron at a time, tried the neighbouring distances' configurations and orbitals, and tried opposite spins on the two atoms. The other methods ranked up to twelve of its configurations within 2 eV of its lowest, in that basis. Its own lowest few and each of theirs were then run in the triple-zeta basis, where each method gives its lowest. They all start from r²SCAN's orbitals, so they can miss a state that it puts higher or lacks, as where Hartree–Fock would part the two spins further, or slide into another of the same symmetry. No solution's stability was tested, so one may be a saddle point, and too high. For each free atom, up to eight within 2 eV were run in every method. A d-block atom was also run from every high-spin filling of its s and d orbitals, and of their hybrids. Under about 100 eV, Hartree–Fock then made a like search of its own for the pair, and gives the lower of its two results. MP2 and CCSD(T) weren't run on that search's states.", "correlated_methods": "CCSD(T) is unrestricted MP2 in the triple-zeta basis, plus the difference between CCSD(T) and MP2 in the double-zeta one, without its highest empty orbitals. For the pair it's the lowest over the configurations that are lowest in r²SCAN, ωB97M-V or MP2. A run with an amplitude over 0.6 has broken down, and isn't counted, for the pair or for an atom. CCSD(T) also needs the same Hartree–Fock determinant in both bases. So under 100 eV it isn't given where a jump in the difference between their MP2 correlation energies suggests otherwise, as at about 0.2% of points. MP2 and CCSD(T) correlate the outer 19 of the 105 electrons, and are given only at distances where a gap still lies between those and the rest. In MP2 tests of four heavy pairs that freeze shallow shells, that raised the repulsion by up to 4% at 20 to 110 eV, and by up to 16% at a few eV.", "formulas": "ZBL, Kr–C and Molière aren't calculations of this pair. They're the general screened Coulomb formulas that simulators of sputtering and implantation use, with the last two on Firsov's screening length, as in SDTrimSP's manual (Mutzke et al., report IPP 2019-02).", "numerical_checks": "A sample of 89 pairs was searched again, about twice as widely. Atoms with open d shells are the hardest to search, and there is one such atom in 39 of those pairs, and two in 14. Of the sample's 1845 distances, the second search was over 0.05 eV lower at 5 (at worst by 0.08 eV, for Mg–La at 2.2 Å, or 4% of its energy of 2.11 eV), and the first at 4 (at worst by 0.12 eV, for Br–Zr at 2 Å, or 7.1% of its energy of -1.67 eV). At 24 test geometries of 12 pairs, a much finer grid, exact integrals on the same density, and dropping fewer nearly dependent functions each moved r²SCAN's repulsion by at most 0.004 eV, and at most 0.7%.", "lab_check": "This sort of pair hasn't been checked against measurements, which we have only for pairs of noble gases. Pairs of noble gases missed our check against 26 curves of 14 pairs, which were fitted to the scattering of fast beams between 1954 and 1974, and mostly come from one review (Leonas, Sov. Phys. Usp. 15, 266 (1973)). At the middles of those curves, from 0.4 to 78 eV, r²SCAN's closest approach is off by a mean 5.4% (the mark was 5%, the signed mean is +3.7% and the worst 13%), CCSD(T)'s by 5.4% and the ZBL formula's by 9.7%. In its changes between pairs, of a mean 0.61 Å, r²SCAN is off by 21% (the mark was a third), with the right sign in 219 of the 222 over 0.1 Å.", "doubts": ["CCSD(T) puts the free Co atom's configuration that is lowest in r²SCAN 0.7 eV over another. So the two methods' curves end in unlike atoms, and r²SCAN's last few eV are less sure, as are the formulas' errors against them.", "All the methods lack spin–orbit coupling, which is strong in Pt. In rough tests of six pairs with W, Pt, Pb or Bi (smeared r²SCAN without spin, in the double-zeta basis), it raised the repulsion by 8 to 48% at 2 to 5 eV, and moved it by up to 5% near 35 eV, and by at most 0.6% over 200 eV. So the last few eV are probably too low, and the free atom's spin needn't be the real one's.", "Some of these results are doubtful; see the notes after them."], "free_atoms_in_r²SCAN": {"Co": {"spin": 3, "highest_filled_level_eV": -4.22}, "Pt": {"spin": 2, "highest_filled_level_eV": -5.54}}, "energies_eV": [{"distance_Å": 0.35, "r²SCAN": 7506.1, "LDA": 7488.0, "PBE0": 7501.7, "ωB97M-V": 7505.8, "Hartree–Fock": 7511.6, "MP2": 7507.3, "CCSD(T)": 7508.4, "ZBL": 8246.1, "Kr–C": 7530.6, "Molière": 8494.3}, {"distance_Å": 0.4, "r²SCAN": 5077.6, "LDA": 5063.7, "PBE0": 5074.5, "ωB97M-V": 5077.8, "Hartree–Fock": 5080.8, "ZBL": 5696.4, "Kr–C": 5162.3, "Molière": 6089.0}, {"distance_Å": 0.45, "r²SCAN": 3558.5, "LDA": 3547.1, "PBE0": 3556.3, "ωB97M-V": 3559.2, "Hartree–Fock": 3561.6, "ZBL": 4045.8, "Kr–C": 3633.4, "Molière": 4458.8}, {"distance_Å": 0.5, "r²SCAN": 2560.7, "LDA": 2551.0, "PBE0": 2559.2, "ωB97M-V": 2561.9, "Hartree–Fock": 2564.5, "ZBL": 2938.9, "Kr–C": 2613.9, "Molière": 3316.6}, {"distance_Å": 0.6, "r²SCAN": 1368.8, "LDA": 1361.4, "PBE0": 1368.1, "ωB97M-V": 1370.3, "Hartree–Fock": 1372.8, "ZBL": 1634.4, "Kr–C": 1425.4, "Molière": 1896.9}, {"distance_Å": 0.7, "r²SCAN": 742.5, "LDA": 737.5, "PBE0": 742.3, "ωB97M-V": 744.0, "Hartree–Fock": 745.5, "ZBL": 958.0, "Kr–C": 819.7, "Molière": 1118.9}, {"distance_Å": 0.8, "r²SCAN": 419.3, "LDA": 415.5, "PBE0": 419.4, "ωB97M-V": 420.7, "Hartree–Fock": 422.5, "ZBL": 583.9, "Kr–C": 489.9, "Molière": 674.3}, {"distance_Å": 0.9, "r²SCAN": 245.6, "LDA": 242.3, "PBE0": 246.0, "ωB97M-V": 247.0, "Hartree–Fock": 249.8, "MP2": 246.2, "CCSD(T)": 247.3, "ZBL": 367.1, "Kr–C": 301.1, "Molière": 412.9}, {"distance_Å": 1.0, "r²SCAN": 147.3, "LDA": 144.2, "PBE0": 147.8, "ωB97M-V": 148.7, "Hartree–Fock": 152.7, "MP2": 147.3, "CCSD(T)": 149.0, "ZBL": 236.8, "Kr–C": 188.9, "Molière": 256.1}, {"distance_Å": 1.1, "r²SCAN": 89.28, "LDA": 86.27, "PBE0": 90.05, "ωB97M-V": 90.78, "Hartree–Fock": 96.05, "MP2": 88.7, "CCSD(T)": 91.06, "ZBL": 156.2, "Kr–C": 120.4, "Molière": 160.4}, {"distance_Å": 1.2, "r²SCAN": 54.09, "LDA": 51.2, "PBE0": 55.04, "ωB97M-V": 55.76, "Hartree–Fock": 61.82, "MP2": 53.34, "CCSD(T)": 55.84, "ZBL": 105.1, "Kr–C": 77.63, "Molière": 101.3}, {"distance_Å": 1.3, "r²SCAN": 32.24, "LDA": 29.52, "PBE0": 33.32, "ωB97M-V": 34.09, "Hartree–Fock": 40.34, "MP2": 31.65, "CCSD(T)": 34.01, "ZBL": 72.04, "Kr–C": 50.53, "Molière": 64.44}, {"distance_Å": 1.4, "r²SCAN": 18.6, "LDA": 16.0, "PBE0": 19.76, "ωB97M-V": 20.56, "Hartree–Fock": 26.91, "MP2": 18.31, "CCSD(T)": 20.3, "ZBL": 50.2, "Kr–C": 33.14, "Molière": 41.23}, {"distance_Å": 1.5, "r²SCAN": 10.06, "LDA": 7.555, "PBE0": 11.21, "ωB97M-V": 12.0, "Hartree–Fock": 17.49, "MP2": 10.82, "CCSD(T)": 11.78, "ZBL": 35.51, "Kr–C": 21.86, "Molière": 26.51}, {"distance_Å": 1.6, "r²SCAN": 4.693, "LDA": 2.268, "PBE0": 5.708, "ωB97M-V": 6.434, "Hartree–Fock": 11.25, "MP2": 5.402, "CCSD(T)": 6.028, "ZBL": 25.47, "Kr–C": 14.5, "Molière": 17.13}, {"distance_Å": 1.8, "r²SCAN": -0.873, "LDA": -2.943, "PBE0": 0.062, "ωB97M-V": 0.681, "Hartree–Fock": 4.394, "MP2": 0.303, "CCSD(T)": 0.303, "ZBL": 13.58, "Kr–C": 6.455, "Molière": 7.228}, {"distance_Å": 2.0, "r²SCAN": -2.959, "LDA": -4.516, "PBE0": -2.112, "ωB97M-V": -1.637, "Hartree–Fock": 1.281, "MP2": -1.779, "CCSD(T)": -1.953, "ZBL": 7.526, "Kr–C": 2.911, "Molière": 3.089}], "closest_approach": {"about": "The turning point of a head-on collision with that energy in the centre-of-mass frame, by interpolating each method's energies.", "values": [{"energy_eV": 1, "distance_Å": {"r²SCAN": 1.709, "LDA": 1.634, "PBE0": 1.75, "ωB97M-V": 1.783, "MP2": 1.759, "CCSD(T)": 1.763, "ZBL": 2.758, "Kr–C": 2.273, "Molière": 2.269}, "formulas'_errors_in_%_of_r²SCAN's_distance": {"ZBL": 61.4, "Kr–C": 33.0, "Molière": 32.8}, "of_the_methods_but_Hartree–Fock": {"spread_in_%_of_r²SCAN's_distance": 8.7, "against_ZBL": "all stop the atoms closer together"}}, {"energy_eV": 3, "distance_Å": {"r²SCAN": 1.644, "LDA": 1.583, "PBE0": 1.673, "ωB97M-V": 1.697, "Hartree–Fock": 1.868, "MP2": 1.671, "CCSD(T)": 1.682, "ZBL": 2.333, "Kr–C": 1.992, "Molière": 2.007}, "formulas'_errors_in_%_of_r²SCAN's_distance": {"ZBL": 41.9, "Kr–C": 21.2, "Molière": 22.1}, "of_the_methods_but_Hartree–Fock": {"spread_in_%_of_r²SCAN's_distance": 6.9, "against_ZBL": "all stop the atoms closer together"}}, {"energy_eV": 10, "distance_Å": {"r²SCAN": 1.501, "LDA": 1.466, "PBE0": 1.519, "ωB97M-V": 1.531, "Hartree–Fock": 1.626, "MP2": 1.513, "CCSD(T)": 1.527, "ZBL": 1.902, "Kr–C": 1.691, "Molière": 1.724}, "formulas'_errors_in_%_of_r²SCAN's_distance": {"ZBL": 26.7, "Kr–C": 12.7, "Molière": 14.9}, "of_the_methods_but_Hartree–Fock": {"spread_in_%_of_r²SCAN's_distance": 4.3, "against_ZBL": "all stop the atoms closer together"}}, {"energy_eV": 30, "distance_Å": {"r²SCAN": 1.314, "LDA": 1.297, "PBE0": 1.321, "ωB97M-V": 1.326, "Hartree–Fock": 1.373, "MP2": 1.31, "CCSD(T)": 1.325, "ZBL": 1.55, "Kr–C": 1.424, "Molière": 1.472}, "formulas'_errors_in_%_of_r²SCAN's_distance": {"ZBL": 18.0, "Kr–C": 8.4, "Molière": 12.1}, "of_the_methods_but_Hartree–Fock": {"spread_in_%_of_r²SCAN's_distance": 2.2, "against_ZBL": "all stop the atoms closer together"}}, {"energy_eV": 100, "distance_Å": {"r²SCAN": 1.077, "LDA": 1.071, "PBE0": 1.079, "ωB97M-V": 1.08, "Hartree–Fock": 1.091, "MP2": 1.076, "CCSD(T)": 1.081, "ZBL": 1.213, "Kr–C": 1.142, "Molière": 1.203}, "formulas'_errors_in_%_of_r²SCAN's_distance": {"ZBL": 12.6, "Kr–C": 6.0, "Molière": 11.7}, "of_the_methods_but_Hartree–Fock": {"spread_in_%_of_r²SCAN's_distance": 0.9, "against_ZBL": "all stop the atoms closer together"}}, {"energy_eV": 300, "distance_Å": {"r²SCAN": 0.862, "LDA": 0.86, "PBE0": 0.862, "ωB97M-V": 0.863, "Hartree–Fock": 0.864, "ZBL": 0.945, "Kr–C": 0.901, "Molière": 0.967}, "formulas'_errors_in_%_of_r²SCAN's_distance": {"ZBL": 9.7, "Kr–C": 4.5, "Molière": 12.1}, "of_the_methods_but_Hartree–Fock": {"spread_in_%_of_r²SCAN's_distance": 0.4, "against_ZBL": "all stop the atoms closer together"}}, {"energy_eV": 1000, "distance_Å": {"r²SCAN": 0.651, "LDA": 0.65, "PBE0": 0.651, "ωB97M-V": 0.651, "Hartree–Fock": 0.651, "ZBL": 0.692, "Kr–C": 0.663, "Molière": 0.722}, "formulas'_errors_in_%_of_r²SCAN's_distance": {"ZBL": 6.3, "Kr–C": 1.9, "Molière": 10.9}, "of_the_methods_but_Hartree–Fock": {"spread_in_%_of_r²SCAN's_distance": 0.2, "against_ZBL": "all stop the atoms closer together"}}, {"energy_eV": 3000, "distance_Å": {"r²SCAN": 0.4757, "LDA": 0.4751, "PBE0": 0.4756, "ωB97M-V": 0.4757, "Hartree–Fock": 0.4758, "ZBL": 0.4967, "Kr–C": 0.4787, "Molière": 0.517}, "formulas'_errors_in_%_of_r²SCAN's_distance": {"ZBL": 4.4, "Kr–C": 0.6, "Molière": 8.8}, "of_the_methods_but_Hartree–Fock": {"spread_in_%_of_r²SCAN's_distance": 0.1, "against_ZBL": "all stop the atoms closer together"}}]}, "momentum_transfer_cross_section": {"about": "The classical scattering integral of 1 − cos θ over the impact area, at that energy in the centre-of-mass frame, by our own quadrature. A calculated curve counts only where it's positive, so the pair's attraction is left out. The nuclear stopping is the energy that the moving atom loses to one at rest, integrated over the impact area, and so is that area times half its loss in a head-on collision. It's for the elements' mean masses, and leaves out electronic stopping.", "values": [{"energy_eV": 100, "area_Å²": {"r²SCAN": 4.17, "LDA": 4.11, "PBE0": 4.18, "ωB97M-V": 4.19, "MP2": 4.14, "CCSD(T)": 4.2, "ZBL": 5.35, "Kr–C": 4.68, "Molière": 5.13}, "formulas'_errors_in_%_of_r²SCAN's_area": {"ZBL": 28.4, "Kr–C": 12.5, "Molière": 23.1}, "nuclear_stopping": {"Co on Pt": {"energy_in_the_laboratory_eV": 130, "eV_Å²": {"r²SCAN": 193.0, "ZBL": 248.0}}, "Pt on Co": {"energy_in_the_laboratory_eV": 431, "eV_Å²": {"r²SCAN": 640.0, "ZBL": 821.0}}}}, {"energy_eV": 300, "area_Å²": {"r²SCAN": 2.73, "LDA": 2.72, "PBE0": 2.73, "ωB97M-V": 2.73, "ZBL": 3.32, "Kr–C": 3.0, "Molière": 3.4}, "formulas'_errors_in_%_of_r²SCAN's_area": {"ZBL": 21.5, "Kr–C": 9.8, "Molière": 24.7}, "nuclear_stopping": {"Co on Pt": {"energy_in_the_laboratory_eV": 391, "eV_Å²": {"r²SCAN": 380.0, "ZBL": 462.0}}, "Pt on Co": {"energy_in_the_laboratory_eV": 1293, "eV_Å²": {"r²SCAN": 1260.0, "ZBL": 1530.0}}}}, {"energy_eV": 1000, "area_Å²": {"r²SCAN": 1.59, "LDA": 1.59, "PBE0": 1.59, "ωB97M-V": 1.59, "ZBL": 1.84, "Kr–C": 1.69, "Molière": 1.98}, "formulas'_errors_in_%_of_r²SCAN's_area": {"ZBL": 15.4, "Kr–C": 5.9, "Molière": 24.6}, "nuclear_stopping": {"Co on Pt": {"energy_in_the_laboratory_eV": 1302, "eV_Å²": {"r²SCAN": 738.0, "ZBL": 852.0}}, "Pt on Co": {"energy_in_the_laboratory_eV": 4310, "eV_Å²": {"r²SCAN": 2440.0, "ZBL": 2820.0}}}}, {"energy_eV": 3000, "area_Å²": {"r²SCAN": 0.897, "LDA": 0.895, "PBE0": 0.896, "ωB97M-V": 0.897, "ZBL": 0.986, "Kr–C": 0.912, "Molière": 1.08}, "formulas'_errors_in_%_of_r²SCAN's_area": {"ZBL": 9.9, "Kr–C": 1.8, "Molière": 20.5}, "nuclear_stopping": {"Co on Pt": {"energy_in_the_laboratory_eV": 3906, "eV_Å²": {"r²SCAN": 1250.0, "ZBL": 1370.0}}, "Pt on Co": {"energy_in_the_laboratory_eV": 12931, "eV_Å²": {"r²SCAN": 4130.0, "ZBL": 4540.0}}}}]}, "electronic_states": {"about": "In r²SCAN. The screening is the energy as a share of the bare nuclei's repulsion. The spin is the excess of electrons with one spin over those with the other, or 2S. Where S² is well over S(S + 1), the determinant mixes several spin states, and its spin needn't be the true ground state's. Other methods' spins are given where their lowest configuration's differs. A dipole is positive if the second atom's end is. The next configuration's energy is over the lowest's, and is given only where one that was run lies within 1 eV. It has to differ in its numbers of σ, π, δ or φ electrons, or of doubly filled orbitals.", "values": [{"distance_Å": 0.35, "screening": 0.0866, "electrons": "37 σ, 44 π, 20 δ, 4 φ", "spin": 1, "S²": 0.75, "highest_filled_level_eV": -4.75, "dipole_D": 0.17, "starts_tried": 4}, {"distance_Å": 0.4, "screening": 0.067, "electrons": "37 σ, 44 π, 20 δ, 4 φ", "spin": 1, "S²": 0.76, "highest_filled_level_eV": -5.28, "dipole_D": 1.98, "starts_tried": 6}, {"distance_Å": 0.45, "screening": 0.0528, "electrons": "37 σ, 44 π, 20 δ, 4 φ", "spin": 1, "S²": 0.76, "highest_filled_level_eV": -5.29, "dipole_D": 3.05, "starts_tried": 7}, {"distance_Å": 0.5, "screening": 0.0422, "electrons": "37 σ, 44 π, 20 δ, 4 φ", "spin": 1, "S²": 0.76, "highest_filled_level_eV": -5.2, "dipole_D": 3.78, "starts_tried": 8}, {"distance_Å": 0.6, "screening": 0.0271, "electrons": "38 σ, 43 π, 20 δ, 4 φ", "spin": 1, "S²": 1.11, "highest_filled_level_eV": -4.77, "dipole_D": 0.73, "spin_in_other_methods": {"PBE0": 3, "ωB97M-V": 3, "Hartree–Fock": 3}, "next_configuration_eV": 0.05, "starts_tried": 13}, {"distance_Å": 0.7, "screening": 0.0171, "electrons": "39 σ, 42 π, 20 δ, 4 φ", "spin": 3, "S²": 3.76, "highest_filled_level_eV": -4.7, "dipole_D": 0.22, "next_configuration_eV": 0.39, "starts_tried": 13}, {"distance_Å": 0.8, "screening": 0.0111, "electrons": "39 σ, 42 π, 20 δ, 4 φ", "spin": 3, "S²": 3.76, "highest_filled_level_eV": -4.65, "dipole_D": 0.61, "next_configuration_eV": 0.53, "starts_tried": 12}, {"distance_Å": 0.9, "screening": 0.00729, "electrons": "39 σ, 42 π, 20 δ, 4 φ", "spin": 3, "S²": 3.76, "highest_filled_level_eV": -4.69, "dipole_D": 0.99, "next_configuration_eV": 0.7, "starts_tried": 12}, {"distance_Å": 1.0, "screening": 0.00486, "electrons": "39 σ, 42 π, 20 δ, 4 φ", "spin": 3, "S²": 3.75, "highest_filled_level_eV": -4.71, "dipole_D": 1.42, "next_configuration_eV": 0.87, "starts_tried": 13}, {"distance_Å": 1.1, "screening": 0.00324, "electrons": "39 σ, 42 π, 20 δ, 4 φ", "spin": 3, "S²": 3.75, "highest_filled_level_eV": -4.61, "dipole_D": 1.74, "next_configuration_eV": 0.96, "starts_tried": 13}, {"distance_Å": 1.2, "screening": 0.00214, "electrons": "39 σ, 42 π, 20 δ, 4 φ", "spin": 3, "S²": 3.75, "highest_filled_level_eV": -4.44, "dipole_D": 1.45, "starts_tried": 29}, {"distance_Å": 1.3, "screening": 0.00138, "electrons": "39 σ, 42 π, 20 δ, 4 φ", "spin": 3, "S²": 3.76, "highest_filled_level_eV": -4.36, "dipole_D": 0.74, "starts_tried": 31}, {"distance_Å": 1.4, "screening": 0.000859, "electrons": "39 σ, 42 π, 20 δ, 4 φ", "spin": 3, "S²": 3.76, "highest_filled_level_eV": -4.36, "dipole_D": 0.17, "starts_tried": 30}, {"distance_Å": 1.5, "screening": 0.000498, "electrons": "39 σ, 42 π, 20 δ, 4 φ", "spin": 3, "S²": 3.77, "highest_filled_level_eV": -4.28, "dipole_D": -0.39, "spin_in_other_methods": {"Hartree–Fock": 5}, "next_configuration_eV": 0.99, "starts_tried": 31}, {"distance_Å": 1.6, "screening": 0.000248, "electrons": "39 σ, 42 π, 20 δ, 4 φ", "spin": 3, "S²": 3.77, "highest_filled_level_eV": -3.76, "dipole_D": -0.96, "spin_in_other_methods": {"Hartree–Fock": 5}, "next_configuration_eV": 0.43, "starts_tried": 43}, {"distance_Å": 1.8, "screening": -5.18e-05, "electrons": "40 σ, 42 π, 19 δ, 4 φ", "spin": 3, "S²": 3.78, "highest_filled_level_eV": -3.89, "dipole_D": -1.75, "next_configuration_eV": 0.05, "starts_tried": 47}, {"distance_Å": 2.0, "screening": -0.000195, "electrons": "40 σ, 42 π, 19 δ, 4 φ", "spin": 3, "S²": 3.79, "highest_filled_level_eV": -4.25, "dipole_D": -2.25, "next_configuration_eV": 0.05, "starts_tried": 49}]}, "convergence_with_the_basis": [{"distance_Å": 0.5, "r²SCAN_eV": {"double_zeta": 2603.5, "triple_zeta": 2560.7, "quadruple_zeta": 2557.2}, "triple_over_quadruple_in_%": 0.1}, {"distance_Å": 0.9, "r²SCAN_eV": {"double_zeta": 250.8, "triple_zeta": 245.6, "quadruple_zeta": 244.7}, "triple_over_quadruple_in_%": 0.4}, {"distance_Å": 1.3, "r²SCAN_eV": {"double_zeta": 33.16, "triple_zeta": 32.24, "quadruple_zeta": 32.08}, "triple_over_quadruple_in_%": 0.5}, {"distance_Å": 1.6, "r²SCAN_eV": {"double_zeta": 4.901, "triple_zeta": 4.693, "quadruple_zeta": 4.681}, "triple_over_quadruple_in_%": 0.3}], "against_VASP": {"about": "How close VASP's PAW files can come. These are other runs than those above: r²SCAN without spin and with Fermi smearing of 0.3 eV, for the pair and its atoms, so that both codes treat spin and occupations alike. The values are free energies. VASP had its PBE-made files, a cubic box of 11 Å and the stated cutoff. Its error is against PySCF with all electrons, and includes those of its frozen cores, its overlapping spheres, its cutoff and its box, and that of PySCF's basis. The box's reached 3.5% in tests with Cs, at 3 eV. VASP's error is given as a percentage only where the all-electron repulsion is over 3 eV. A null is a run that didn't converge or finish, as VASP's may not where its spheres overlap far.", "values": [{"distance_Å": 1.0, "all_electrons_eV": 146.3, "VASP_eV": {"Co and Pt at 400 eV": 43.72, "Co_pv and Pt_pv at 400 eV": 162.3, "Co_sv_GW and Pt_sv_GW at 900 eV": 193.8}, "error_in_%": {"Co and Pt at 400 eV": -70.1, "Co_pv and Pt_pv at 400 eV": 10.9, "Co_sv_GW and Pt_sv_GW at 900 eV": 32.5}}, {"distance_Å": 1.1, "all_electrons_eV": 88.33, "VASP_eV": {"Co and Pt at 400 eV": 27.13, "Co_pv and Pt_pv at 400 eV": 96.51, "Co_sv_GW and Pt_sv_GW at 900 eV": 112.3}, "error_in_%": {"Co and Pt at 400 eV": -69.3, "Co_pv and Pt_pv at 400 eV": 9.3, "Co_sv_GW and Pt_sv_GW at 900 eV": 27.1}}, {"distance_Å": 1.2, "all_electrons_eV": 53.11, "VASP_eV": {"Co and Pt at 400 eV": 18.2, "Co_pv and Pt_pv at 400 eV": 57.75, "Co_sv_GW and Pt_sv_GW at 900 eV": 64.04}, "error_in_%": {"Co and Pt at 400 eV": -65.7, "Co_pv and Pt_pv at 400 eV": 8.7, "Co_sv_GW and Pt_sv_GW at 900 eV": 20.6}}, {"distance_Å": 1.3, "all_electrons_eV": 31.29, "VASP_eV": {"Co and Pt at 400 eV": 12.73, "Co_pv and Pt_pv at 400 eV": 34.41, "Co_sv_GW and Pt_sv_GW at 900 eV": 35.79}, "error_in_%": {"Co and Pt at 400 eV": -59.3, "Co_pv and Pt_pv at 400 eV": 10.0, "Co_sv_GW and Pt_sv_GW at 900 eV": 14.4}}, {"distance_Å": 1.4, "all_electrons_eV": 17.66, "VASP_eV": {"Co and Pt at 400 eV": 8.623, "Co_pv and Pt_pv at 400 eV": 19.98, "Co_sv_GW and Pt_sv_GW at 900 eV": 19.39}, "error_in_%": {"Co and Pt at 400 eV": -51.2, "Co_pv and Pt_pv at 400 eV": 13.1, "Co_sv_GW and Pt_sv_GW at 900 eV": 9.8}}, {"distance_Å": 1.5, "all_electrons_eV": 9.11, "VASP_eV": {"Co and Pt at 400 eV": 5.149, "Co_pv and Pt_pv at 400 eV": 10.81, "Co_sv_GW and Pt_sv_GW at 900 eV": 9.786}, "error_in_%": {"Co and Pt at 400 eV": -43.5, "Co_pv and Pt_pv at 400 eV": 18.6, "Co_sv_GW and Pt_sv_GW at 900 eV": 7.4}}, {"distance_Å": 1.6, "all_electrons_eV": 3.716, "VASP_eV": {"Co and Pt at 400 eV": 2.206, "Co_pv and Pt_pv at 400 eV": 4.832, "Co_sv_GW and Pt_sv_GW at 900 eV": 4.003}, "error_in_%": {"Co and Pt at 400 eV": -40.7, "Co_pv and Pt_pv at 400 eV": 30.0, "Co_sv_GW and Pt_sv_GW at 900 eV": 7.7}}, {"distance_Å": 1.8, "all_electrons_eV": -1.724, "VASP_eV": {"Co and Pt at 400 eV": -1.823, "Co_pv and Pt_pv at 400 eV": -1.402, "Co_sv_GW and Pt_sv_GW at 900 eV": -1.646}}, {"distance_Å": 2.0, "all_electrons_eV": -3.526, "VASP_eV": {"Co and Pt at 400 eV": -3.488, "Co_pv and Pt_pv at 400 eV": -3.444, "Co_sv_GW and Pt_sv_GW at 900 eV": -3.491}}, {"distance_Å": 2.2, "all_electrons_eV": null, "VASP_eV": {"Co and Pt at 400 eV": -3.733, "Co_pv and Pt_pv at 400 eV": -3.741, "Co_sv_GW and Pt_sv_GW at 900 eV": -3.749}}, {"distance_Å": 2.4, "all_electrons_eV": -3.431, "VASP_eV": {"Co and Pt at 400 eV": -3.393, "Co_pv and Pt_pv at 400 eV": -3.405, "Co_sv_GW and Pt_sv_GW at 900 eV": -3.407}}]}, "notes_on_the_results": {"doubts": ["At 1.5, 1.6, 1.8, 2 Å a coupled-cluster amplitude is over 0.25, so one determinant describes the pair poorly, and MP2 and CCSD(T) are less sure there."]}, "run_times": ["a free atom's levels in PySCF, in r²SCAN and then Hartree–Fock, to choose its frozen core, 2 runs (1 atoms): 7 to 10 s each on 16 vCPUs (AMD EPYC).", "all-electron runs of a free atom in PySCF: a search of its configurations in r²SCAN, and then LDA, PBE0, ωB97M-V, Hartree–Fock, MP2 and CCSD(T), 2 runs (1 atoms): 96 to 421 s each on 16 vCPUs (AMD EPYC, Intel Xeon).", "all-electron runs of the pair at each distance in PySCF: a search of its configurations in r²SCAN, and then LDA, PBE0, ωB97M-V, Hartree–Fock, MP2 and CCSD(T) (2 atoms): 13,123 s on 32 vCPUs (Intel Xeon).", "a search of the pair's configurations, in all-electron Hartree–Fock in PySCF (2 atoms): 3,491 s on 32 vCPUs (AMD EPYC).", "all-electron runs of a free atom in PySCF, from each high-spin filling of its s and d orbitals: r²SCAN, LDA, PBE0, ωB97M-V, Hartree–Fock, MP2 and CCSD(T), 2 runs (1 atoms): 125 to 360 s each on 16 vCPUs (AMD EPYC).", "all-electron r²SCAN single points without spin in PySCF, of the pair and its atoms (2 atoms): 318 s on 16 vCPUs (AMD EPYC)."]}